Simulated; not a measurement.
{"formula": "Ca2MnWO6", "space_group": "P2_1/c", "property": "Bader charges", "method": {"name": "r²SCAN+U (U = 1.7 eV on Mn and 3 eV on W), with Bader's analysis of the density", "program": "our DFT code", "known_error": "In our tests on over 100 crystals, our DFT code's and VASP's mean charges of an element differed by 0.01 e in the median, and by about 0.3 e at most, in perchlorates, where our DFT code's match a calculation with all the electrons."}, "notes": ["A Bader charge is not an oxidation state: in a salt it's usually smaller, and in an alloy it also counts how the atoms share the space.", "Our own script averages the atoms' charges, and gives any maximum of the density on a bond between two like atoms of a non-metal or metalloid to those atoms.", "The values leave out spin–orbit coupling.", "The remaining notes are on the crystal's structure and ground state.", "In our tests on oxides of divalent Mn or Ni, the gap in r²SCAN with a U was mostly too narrow, by up to 1.8 eV.", "r²SCAN+U can choose the wrong magnetic order, or give one to a crystal that really has none."], "caution": "The crystal's structure or ground state is in some doubt; see the notes after the results.", "values": {"mean_charges_e": {"Ca": 1.61, "Mn": 1.57, "W": 3.17, "O": -1.33}, "mean_basin_volumes_Å3": {"Ca": 11.5, "Mn": 9.5, "W": 8.4, "O": 13.2}}, "structure": {"cell": {"a": 5.446, "b": 5.668, "c": 9.487, "beta": 124.69}, "sites": [["Ca", "4e", 0.2319, 0.0572, 0.7468], ["Mn", "2a", 0, 0, 0], ["W", "2d", 0.5, 0, 0.5], ["O", "4e", 0.1656, 0.1862, 0.4521], ["O", "4e", 0.2611, 0.7186, 0.4415], ["O", "4e", 0.3673, 0.0386, 0.2651]], "relaxed_in": "r²SCAN+U (U = 1.7 eV on Mn and 3 eV on W)", "starting_structure": "a calculated one from the Materials Project"}, "ground_state": {"method": "r²SCAN+U", "program": "our DFT code", "energy_above_hull_meV_per_atom": 0, "magnetic_order": "antiferromagnetic"}, "notes_on_the_results": {"notes": ["The remaining notes are on the crystal's structure and ground state.", "Learned potentials relaxed some other structures of this formula and put them higher, and DFT didn't calculate them, so one may still be lower."]}, "run_times": {"this_property": ["Our DFT code, r²SCAN+U single point with Bader charges (40 atoms, 80 k-points, spin-polarised): 81 s on 16 vCPUs (AMD EPYC)."]}}